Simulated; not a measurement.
{"formula": "UPt4Ge12", "space_group": "Im-3", "property": "electric field gradients and quadrupole couplings", "method": {"name": "r²SCAN", "program": "dft", "known_error": "These runs use the DFT code's usual PAW data, as the ground state did."}, "notes": ["The gradients are for atoms at rest. Vzz is the tensor's principal value of largest size. A coupling is the size of eQVzz/h, for the isotope's tabulated quadrupole moment Q (Stone, IAEA, INDC(NDS)-0833, 2021).", "Spin–orbit coupling is left out, which can move the gradients at and beside U and Pt. In our tests it moved some heavy elements' by next to nothing, and Bi's in Bi₂Se₃ by over half.", "We haven't compared a gradient at Pt with measurement, so the known error doesn't cover it.", "The gradients are those of the magnetic state, whose order, uneven filling of the orbitals or slight distortion can give a site a gradient or an asymmetry that the structure's symmetry forbids. Where it makes a site's atoms differ, the largest is given. An NQR line leaves out the hyperfine field of that order, which would split it.", "The remaining notes are on the crystal's structure and ground state.", "A partly filled 5f shell has several states in r²SCAN, and a calculation can end in one that is up to 0.1 eV per atom above the lowest, with another gap and another ranking of the magnetic orders. In our tests, r²SCAN's volumes for metals with moments on uranium ran from 4% too small to 7% too large.", "DFT can miss strong correlation in the 5f bands of uranium, so the real states at the Fermi level may be quite different.", "r²SCAN can give a metal moments that are too large, or that the real one lacks, and can choose the wrong order."], "caution": "Some of these results are doubtful; see the notes after them.", "values": {"sites": {"U": {"Vzz_1e21_V_per_m2": 0.0}, "Pt": {"Vzz_1e21_V_per_m2": 6.83, "asymmetry": 0.0, "Vzz_axis": "along ⟨111⟩"}, "Ge": {"Vzz_1e21_V_per_m2": 4.95, "asymmetry": 0.28, "isotope": "73Ge", "quadrupole_coupling_size_MHz": 23.4, "highest_NQR_line_MHz": 3.88}}}, "structure": {"cell": {"a": 8.626}, "sites": [["U", "2a", 0, 0, 0], ["Pt", "8c", 0.25, 0.25, 0.25], ["Ge", "24g", 0, 0.1494, 0.3534]], "relaxed_in": "r²SCAN", "starting_structure": "a calculated one from the Materials Project"}, "ground_state": {"method": "r²SCAN", "program": "dft", "energy_above_hull_meV_per_atom": 24, "magnetic_order": "ferromagnetic", "kind_of_order_is_decided_in_this_method": false}, "notes_on_the_results": {"notes": ["Among the atoms of Pt, Vzz lies along 4 different directions.", "By Löwdin's projections in the DFT code, Pt's d orbitals hold 8.90 electrons, and dxy + dx²−y² − (dxz + dyz)/2 − dz² is −0.05, with z along the axis of Vzz. These counts move charge from anions to cations, so they compare only between sites with like neighbours, and to about 0.03 electron. A positive imbalance makes Vzz more positive, but uneven p orbitals, which aren't counted, often outweigh it.", "The gradient at Pt is what is left of large parts that cancel.", "At Ge, a coarser mesh of k-points may change the gradient by up to a quarter, or by 0.04 × 10²¹ V/m² where it is small.", "The remaining notes are on the crystal's structure and ground state.", "The ground state's moments on uranium are the spins alone, without the orbital moments that spin–orbit coupling brings. The real moments on uranium, and their order, may be quite different, and in many such metals they vanish.", "The magnetic order is undecided, since the lowest states are too close to rank with confidence."]}, "run_times": {"this_property": ["r²SCAN single point with electric field gradients (17 atoms, 9×9×9 k-mesh, spin-polarised): 6.1 min on 16 vCPUs (Intel Xeon).", "r²SCAN single point with electric field gradients on a coarser k-mesh as a check (17 atoms, 256 k-points, spin-polarised): 4.6 min on 4 vCPUs (Intel Xeon).", "r²SCAN single point (17 atoms, 256 k-points, spin-polarised): 60 s on 16 vCPUs (AMD EPYC).", "Together these used 2.2 vCPU-hours."]}}